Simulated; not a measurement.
{"formula": "CsNdNb2O7", "space_group": "Pmc2_1", "property": "relaxed structure and formation energy", "method": {"name": "r²SCAN", "program": "our DFT code", "known_error": "On compounds of trivalent lanthanides with 4f in the core in our tests, it missed measured volumes by 1.5% and five formation enthalpies by 0.1 eV per atom on average. Its competing phases and elements may have used any of our builds. Put on one zero, their energies agreed within 0.13 meV per atom in nine of ten, but about one magnetic run in fifty ended in another state."}, "notes": ["A learned potential took the relaxation's first steps, and DFT finished it. No distortion of lower symmetry was looked for, except any that an order of spins or orbitals brings, so the crystal may be unstable against one.", "The hull is built from a list of measured and predicted phases of these elements, in the same method. Most of those were relaxed by a learned potential and then loosely by DFT, which in a few left the potential's cell as it was.", "A label such as O1 counts that element's sites, in the structure's order.", "The formation energy is relative to bcc Cs, double hcp Nd, bcc Nb and O₂ molecules.", "Our list of phases has no other structure of this formula, so none was compared.", "Nd is calculated as trivalent, with its 4f electrons held in the core, so their moment and levels are left out. Its PAW file is pslibrary's, regenerated with an added f projector that was set by agreement with VASP.", "Holding 4f in the core leaves false steps in formation energy from one lanthanide to the next. In our tests against measurement, and relative to La₂O₃, the sesquioxides in plain r²SCAN are bound too weakly by 0.4 eV for each Pr, 0.25 for Nd and 0.1 for Sm, and too strongly by up to 0.1 for Tb to Er and 0.2 for Tm. Gd's and Lu's, with 4f in the valence, are 0.15 and 0.2 too weak on that scale. The steps are smaller in alloys. The energy above the hull mostly cancels these steps. A frozen 4f shell overstates the lanthanides' contraction. In our r²SCAN tests against measured cells, insulators' volumes were typically 2% too large with Pr or Nd and 1 to 2% too small with Dy to Tm, against 0.5% too large with Y, La or Lu.", "The gap in r²SCAN is usually too narrow, but the 4f levels that are left out, above all Pr's and Tb's, can really lie inside a wide gap, and make the real one narrower still."], "values": {"formation_energy_eV_per_atom": -3.085, "energy_above_hull_meV_per_atom": 13, "band_gap_eV": 3.01, "gap_is_direct": false, "least_direct_gap_eV": 3.04, "density_g_per_cm3": 5.66, "volume_Å3_per_atom": 15.34, "magnetic_order_without_4f_moments": "none", "dimensions_of_bonding": 3, "is_polar": true, "nearest_neighbours_Å": {"Nb–O": 1.76, "Nd–O": 2.35, "Cs–O": 3.0}, "neighbours": {"Cs": "10 O (8 at 3.00 to 3.35 and 2 at 3.77 Å) and 2 Cs at 3.77 Å [2 more O at 4.24 Å]", "Nd": "10 O (8 at 2.35 to 2.58 and 2 at 3.11 to 3.13 Å) [2 more O at 3.32 Å]", "Nb": "6 O at 1.76 to 2.32 Å [NbO₆ octahedron, uneven bonds, angles 77 to 102°]", "O1": "2 Nb at 2.32 Å and 4 Nd (2 at 2.35 to 2.43 and 2 at 3.11 to 3.13 Å)", "O2": "1 Nb at 1.76 Å and 4 Cs at 3.00 to 3.35 Å", "O3": "2 Nb at 1.94 and 2.03 Å (153° apart), 1 Nd at 2.54 Å and 1 Cs at 3.77 Å", "O4": "2 Nb at 2.00 and 2.10 Å (141° apart) and 2 Nd at 2.49 and 2.58 Å"}, "shortest_distances_of_other_pairs_Å": {"Nd–Nb": 3.42, "Nb–Nb": 3.85, "Nd–Nd": 3.86}, "lowest_mixture_of_other_formulas": [{"formula": "NdNbO4", "space_group": "C2/c", "share_of_atoms": 0.545, "formation_energy_eV_per_atom": -3.402, "structure_is_from": "the Materials Project"}, {"formula": "CsNbO3", "space_group": "P2_1/c", "share_of_atoms": 0.455, "formation_energy_eV_per_atom": -2.732, "structure_is_from": "the Materials Project"}], "energy_above_that_mixture_meV_per_atom": 13}, "measured": ["Measured at an unlisted temperature: a = 11.169 Å, b = 5.447 Å and c = 5.472 Å (Snedden et al., Journal of Solid State Chemistry 173, 309, 2003; COD 1532290). The relaxed volume is 1.3% larger. In the measured cell, the relaxed fractional coordinates put every atom within 0.07 Å of its measured place.", "The measured static permittivity is about 55, at room temperature, by impedance spectroscopy, on a dense polycrystal (Asaki et al., arXiv:2008.00194, 2020).", "Measured on CsNdNb2O7 (phase not stated): band gap 3.64 eV (powder).", "Measured: volume 15.13 Å³/atom (diffraction)."], "structure": {"cell": {"a": 11.315, "b": 5.441, "c": 5.48}, "sites": [["Cs", "2a", 0, 0.2378, 0], ["Nd", "2b", 0.5, 0.2502, 0.0234], ["Nb", "4c", 0.2985, 0.249, 0.4875], ["O", "2b", 0.5, 0.1774, 0.4601], ["O", "4c", 0.1445, 0.2993, 0.4954], ["O", "4c", 0.3098, 0.0531, 0.1742], ["O", "4c", 0.3556, 0.4674, 0.7571]], "relaxed_in": "r²SCAN", "before_relaxation": {"source": "a measured one from the Crystallography Open Database", "space_group": "Pmc2_1", "cell": {"a": 11.169, "b": 5.447, "c": 5.472}, "sites": [["Cs", "2a", 0, 0.2345, 0], ["Nd", "2b", 0.5, 0.2448, 0.0195], ["Nb", "4c", 0.298, 0.2537, 0.5001], ["O", "2b", 0.5, 0.1791, 0.4748], ["O", "4c", 0.1448, 0.3021, 0.5004], ["O", "4c", 0.3094, 0.0468, 0.1873], ["O", "4c", 0.3557, 0.4722, 0.7622]]}}, "notes_on_the_results": {"notes": ["Through its 10 O, Nd shares faces with 2 Nd and 4 Nb, edges with 2 Nd and 4 Nb, and corners with 4 Nd. Through its 6 O, Nb shares faces with 2 Nd, edges with 2 Nd, and corners with 5 Nb (Nb–O–Nb 141 to 159°). That count leaves out Cs.", "The relaxed crystal is itself among the listed phases, one from the Materials Project, and the Materials Project or the COD lists a sample in its space group.", "No moments survive from a start with parallel spins.", "The band gap is indirect, from the zone-boundary point k = (0, 0.5, 0) to the zone-boundary point k = (0.5, 0, 0). The least direct gap lies at the zone-boundary point k = (0.5, 0, 0). Here k is in the reciprocal axes of the conventional cell."]}, "run_times": {"relaxation_and_ground_state": ["The learned potential PET-OMat, first guess at the structure, which DFT may not use (22 atoms): 9 s on 4 vCPUs (Intel Xeon).", "Our DFT code, r²SCAN single point (22 atoms, 24 k-points, spin-polarised): 31 s on 4 vCPUs (AMD EPYC).", "Our DFT code, r²SCAN single point (22 atoms, 144 k-points): 16 s on 16 vCPUs (AMD EPYC).", "Our DFT code, r²SCAN relaxation (22 atoms, 24 k-points, 7 steps): 45 s on 4 vCPUs (AMD EPYC).", "Our DFT code, r²SCAN single point with band energies, 2 runs (22 atoms, 36 k-points): 12 s (bands at 25 k-points) and 21 s (bands at 71 k-points) on 16 vCPUs (AMD EPYC).", "Together these used 19 vCPU-minutes."]}}